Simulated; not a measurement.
{"formula": "TiW5Cr6", "space_group": "Immm", "property": "magnetic moments under pressure", "method": {"name": "r²SCAN, from cells of slightly less and more volume with the shape and atoms relaxed, at 0 K", "program": "dft", "known_error": "In our tests of r²SCAN on three strongly magnetic metals, the net moment's fall with pressure was within 12% of the measured one in two of them, but three times too small in YFe₂, and in 29 crystals whose d ln m/d ln V was 1 or more, another meta-GGA found no magnetic order in half, and typically differed by a factor of two in the rest."}, "notes": ["The values leave out spin–orbit coupling.", "The remaining notes are on the crystal's structure and ground state.", "r²SCAN puts the magnetic metals Cr, Fe and Co too low in energy beside many of their compounds, so one that has been made can seem unstable, most of all where that element is among its competing phases.", "r²SCAN can give a metal moments that are too large, or that the real one lacks, and can choose the wrong order."], "caution": "The crystal's structure or ground state is in some doubt; see the notes after the results.", "structure": {"cell": {"a": 4.26, "b": 6.027, "c": 12.768}, "sites": [["Ti", "2a", 0, 0, 0], ["W", "2d", 0.5, 0, 0.5], ["W", "4i", 0, 0, 0.3335], ["W", "4j", 0.5, 0, 0.166], ["Cr", "4h", 0, 0.2481, 0.5], ["Cr", "8l", 0, 0.251, 0.1677]], "relaxed_in": "r²SCAN", "starting_structure": "a calculated one from the Alexandria database"}, "values": {"log_moment_slope_with_log_volume": 7.63, "hydrostatic_bulk_modulus_GPa": 259}, "ground_state": {"method": "r²SCAN", "program": "dft", "energy_above_hull_meV_per_atom": 147, "magnetic_order": "ferromagnetic", "kind_of_order_is_decided_in_this_method": false}, "notes_on_the_results": {"notes": ["With 2% less and more volume (steps of 0.02 in ln V), and the shape and atoms relaxed, in the same magnetic order, the pressure changes by +5.40 and −4.98 GPa, which is a bulk modulus of 259 GPa. Each 1% of volume changes a by 0.34%, b by 0.33% and c by 0.33%.", "The integral of the spin density's size, which is 0.44 μB per atom, changes by −16.36% when squeezed and by +14.15% when stretched, so d ln m/d ln V is 7.63. The net moment changes by −0.168 and +0.095 μB per formula unit.", "The remaining notes are on the crystal's structure and ground state.", "The magnetic order is undecided, since the lowest states are too close to rank with confidence."]}, "run_times": {"this_property": ["r²SCAN relaxation in a fixed cell, 6 runs (12 atoms, 540 k-points, spin-polarised): from 48 s (2 steps) to 74 s (4 steps) on 16 vCPUs (Intel Xeon), summing to 6.2 min."]}}